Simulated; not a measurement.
{"formula": "AgIn2SbO6", "space_group": "R3", "property": "elastic stiffness", "method": {"name": "r²SCAN, from the stresses under strains of about 1% with the atoms relaxed, at 0 K", "program": "dft", "known_error": "In our tests of r²SCAN on semiconductors and insulators without moments, the bulk modulus was typically 6% from the measured one (167 crystals), and the shear modulus 4%, mostly too high (57). The strained cells have tetrahedra with Blöchl's correction."}, "notes": ["The constants are the independent ones, in Voigt's notation, with x along a and y in the plane of a and b.", "The first three moduli are a polycrystal's, as Hill's means of Reuss's and Voigt's bounds, and they give the sound speeds and the Debye temperature. The hydrostatic bulk modulus is a single crystal's, in the limit of zero pressure. The minimum conductivity is Cahill's estimate of what vibrations alone would carry in the same solid fully disordered, at high temperature, and isn't the crystal's.", "An elastically stable crystal can still have unstable vibrations.", "The values leave out spin–orbit coupling.", "The remaining notes are on the crystal's structure and ground state.", "r²SCAN puts Cu's and Ag's filled d levels too high, so such a compound's gap is typically 0.8 to 1.5 eV too narrow, and can close."], "structure": {"cell": {"a": 5.526, "c": 14.791}, "sites": [["Ag", "3a", 0, 0, 0], ["In", "3a", 0, 0, 0.2295], ["In", "3a", 0, 0, 0.7444], ["Sb", "3a", 0, 0, 0.5409], ["O", "9b", 0.0205, 0.346, 0.1433], ["O", "9b", 0.0845, 0.7122, 0.2973]], "relaxed_in": "r²SCAN", "starting_structure": "a calculated one from the Alexandria database"}, "values": {"bulk_modulus_GPa": 144, "shear_modulus_GPa": 46.7, "young_modulus_GPa": 127, "poisson_ratio": 0.35, "elastically_stable": true, "elastic_constants_GPa": {"C11": 250, "C12": 142, "C13": 92.6, "C33": 179, "C44": 35.7, "C14": 3.0, "C15": 4.1}, "density_g_per_cm3": 7.07, "hydrostatic_bulk_modulus_GPa": 140, "bulk_modulus_bounds_GPa": [140, 148], "shear_modulus_bounds_GPa": [45.0, 48.5], "universal_anisotropy_index": 0.45, "bulk_over_shear_modulus": 3.08, "young_moduli_along_x_y_z_GPa": [157, 157, 135], "linear_compressibilities_along_x_y_z_per_TPa": [1.63, 1.63, 3.9], "longitudinal_sound_speed_km_per_s": 5.4, "transverse_sound_speed_km_per_s": 2.57, "mean_sound_speed_km_per_s": 2.89, "debye_temperature_K": 366, "minimum_lattice_thermal_conductivity_W_per_m_K": 1.1}, "ground_state": {"method": "r²SCAN", "program": "dft", "energy_above_hull_meV_per_atom": 66, "magnetic_order": "none"}, "run_times": {"this_property": ["r²SCAN relaxation in a fixed cell for the elastic constants, 4 runs (10 atoms, 12×12×12 k-mesh): from 47 s to 76 s (both of those: 5 steps) on 16 vCPUs (AMD EPYC), summing to 3.9 min."]}}